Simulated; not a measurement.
{"formula": "Li3Y(BO3)2", "space_group": "P2_1/c", "property": "electronic permittivity and Born charges", "method": {"name": "HSE06 perturbation theory, with the ions held, on the structure from r²SCAN", "program": "dft", "known_error": "In our tests of HSE06 on 19 crystals without moments, the electronic permittivity was typically 2% from the measured one, and at worst 35% too low."}, "notes": ["The indices and the reflectance, at normal incidence, hold well below the gap and above the vibrations, and the polarisability is by Clausius and Mossotti's relation. A single permittivity is a mean over directions, and the single index and the reflectance follow from the mean electronic permittivity. The principal indices are listed lowest first, and the birefringence is their spread.", "Tensors have x along a and y in the plane of a and b, and a Born tensor is that of the atom at its site's listed position, with a row for each direction of the field. An element's sites are numbered in the structure's order.", "The structure's stability wasn't tested in HSE06.", "The remaining notes are on the crystal's structure and ground state.", "The gap in r²SCAN is typically 20 to 30% too narrow, by our tests."], "structure": {"cell": {"a": 8.618, "b": 6.38, "c": 9.989, "beta": 116.78}, "sites": [["Li", "4e", 0.1027, 0.2452, 0.4791], ["Li", "4e", 0.2065, 0.56, 0.1666], ["Li", "4e", 0.3356, 0.7209, 0.5403], ["Y", "4e", 0.3186, 0.0268, 0.3008], ["B", "4e", 0.0401, 0.6621, 0.8208], ["B", "4e", 0.4457, 0.1708, 0.1075], ["O", "4e", 0.0927, 0.7084, 0.7119], ["O", "4e", 0.121, 0.2107, 0.6921], ["O", "4e", 0.1629, 0.5573, 0.9467], ["O", "4e", 0.2941, 0.0612, 0.0604], ["O", "4e", 0.4431, 0.6781, 0.2405], ["O", "4e", 0.4889, 0.2123, 0.5142]], "relaxed_in": "r²SCAN", "starting_structure": "a calculated one from the Materials Cloud three-dimensional crystals database, as copied in the data set Massive Atomic Diversity"}, "values": {"electronic_permittivity": 2.71, "refractive_index": 1.64, "principal_refractive_indices": [1.613, 1.644, 1.677], "birefringence": 0.064, "reflectance_below_the_gap": 0.059, "electronic_polarisability_Å3_per_formula_unit": 10.6, "electronic_permittivity_tensor": [[2.8, 0, -0.03], [0, 2.6, 0], [-0.03, 0, 2.71]], "born_charges_e": [{"site": "Li1", "mean": 1.05, "tensor": [[1.0, 0.05, -0.01], [-0.02, 0.96, 0], [0.02, 0.1, 1.18]]}, {"site": "Li2", "mean": 1.07, "tensor": [[1.09, 0.1, -0.01], [0.07, 1.06, 0.06], [-0.04, 0.09, 1.05]]}, {"site": "Li3", "mean": 1.0, "tensor": [[0.93, 0.01, 0.01], [0.03, 1.0, -0.1], [-0.03, -0.14, 1.08]]}, {"site": "Y", "mean": 3.55, "tensor": [[3.75, -0.18, -0.03], [0.18, 3.46, -0.29], [-0.04, -0.18, 3.43]]}, {"site": "B1", "mean": 1.97, "tensor": [[2.9, -0.32, -0.13], [-0.59, 1.13, -0.62], [0.14, -0.62, 1.88]]}, {"site": "B2", "mean": 1.91, "tensor": [[1.93, 0.94, -0.02], [1.07, 1.49, -0.24], [-0.2, -0.35, 2.32]]}, {"site": "O1", "mean": -1.71, "tensor": [[-2.1, 0.13, 0.31], [0.24, -1.43, 0.37], [0.22, 0.38, -1.62]]}, {"site": "O2", "mean": -1.82, "tensor": [[-2.58, -0.6, -0.21], [-0.64, -1.57, -0.39], [-0.27, -0.35, -1.31]]}, {"site": "O3", "mean": -1.74, "tensor": [[-1.79, 0.19, -0.07], [0.25, -1.42, 0.3], [-0.08, 0.3, -2.0]]}, {"site": "O4", "mean": -1.67, "tensor": [[-1.84, -0.37, 0.02], [-0.51, -1.52, -0.04], [0.07, 0.04, -1.65]]}, {"site": "O5", "mean": -1.76, "tensor": [[-1.69, 0.41, -0.05], [0.47, -1.44, -0.1], [-0.03, -0.08, -2.16]]}, {"site": "O6", "mean": -1.84, "tensor": [[-1.6, 0.51, 0.16], [0.42, -1.72, -0.39], [0.26, -0.48, -2.2]]}]}, "ground_state": {"method": "r²SCAN", "program": "dft", "energy_above_hull_meV_per_atom": 0, "magnetic_order": "none"}, "run_times": {"this_property": ["HSE06 single point (48 atoms, 9 k-points): 38 s on 16 vCPUs (Intel Xeon).", "HSE06 DFPT permittivity and Born charges with their ground state (48 atoms, 9 k-points, further k-points of its own for the field's response): 2.3 min on 32 vCPUs (Intel Xeon).", "Together these used 83 vCPU-minutes."]}}